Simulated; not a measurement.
{"formula": "Rb3YNp2Se6", "space_group": "C2/m", "property": "magnetic ground state among collinear orders", "method": {"name": "r²SCAN+rVV10", "program": "dft", "known_error": "On compounds of Ce, Yb and the actinides in our tests, it told rightly whether a magnet has a net moment or is an antiferromagnet in 29 of 41, and gave moments to 30 of 43 that have no magnetic order."}, "notes": ["The moments are spins alone, and a site's is that within a sphere whose radius is about 0.4 of its atom's shortest bond.", "A partly filled 5f shell has several states in r²SCAN, and a calculation can end in one that is up to 0.1 eV per atom above the lowest, with another gap and another ranking of the magnetic orders.", "The moments on neptunium are the spins alone, without the orbital moment, which opposes the spin and is usually as large or larger. The real moments on neptunium, and their order, may be quite different, or they may vanish.", "r²SCAN puts the filled 5f levels of neptunium too high and the empty ones too low, so the real gap may be much wider than r²SCAN's."], "caution": "Some of these results are doubtful; see the notes after them.", "structure": {"cell": {"a": 7.421, "b": 12.868, "c": 8.282, "beta": 107.5}, "sites": [["Rb", "2a", 0, 0, 0], ["Rb", "4g", 0, 0.3321, 0], ["Y", "2d", 0, 0.5, 0.5], ["Np", "4h", 0, 0.1662, 0.5], ["Se", "4i", 0.2398, 0, 0.7009], ["Se", "8j", 0.2301, 0.3367, 0.7002]], "relaxed_in": "r²SCAN+rVV10", "starting_structure": "a calculated one from the Alexandria database"}, "values": {"magnetic_order": "ferromagnetic", "kind_of_order_is_decided_in_this_method": true, "net_moment_μB_per_formula_unit": 8.0, "magnetisation_T": 0.25, "site_moments_μB": {"Np": 3.75}}, "ground_state": {"method": "r²SCAN+rVV10", "program": "dft", "energy_above_hull_meV_per_atom": 1}, "notes_on_the_results": {"notes": ["By their coarse meshes of k-points, the list's energies can be several meV off.", "This is the lowest state found from 13 collinear starts. The list's distances and energies, per Np, are from rougher runs with fewer k-points, on the structure relaxed from parallel spins. With the two compared states relaxed and with the full k-points, the best other state (spins opposed in 1/3 of the pairs at 4.29 Å and 1/4 at 8.28 Å) lies 1.4 meV per Np higher. The list leaves out further states, from +5.2 up.", "Its bands and formation energy have no values with spin–orbit coupling, since the further runs for that didn't find the crystal's gap again, even without the coupling.", "The sizes of their spin moments in μB with the coupling, and in brackets without it, are: Np 3.60 (3.75), net 7.74 (8.00) per formula unit."]}}